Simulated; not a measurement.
{"material": "amorphous C₄₇Si₂₈N₂₅ at 2.801 g/cm³", "family": "covalent amorphous films", "design": {"base": "C", "second": "Si", "second_percent": 28, "third": "N", "third_percent": 25, "fourth": null, "fourth_percent": 0, "packing": 92}, "nominal_atomic_percent": {"C": 47.0, "N": 25.0, "Si": 28.0}, "method": "One cell of this glass, which learned potentials quenched from the melt and DFT then relaxed. One cell's values scatter about the glass's. Springs hindered gas molecules from forming while it was hot, and where there is Si they also hinder any O from bonding to C or H. The density is an input. So fast a quench leaves far more dangling bonds than a real film has, and the composition may really crystallise or unmix. VASP then calculated the cells in r²SCAN+rVV10 at one k-point, without spin. A cell counts as relaxed if no force is over 0.15 eV/Å. A learned potential proposes how the ions follow a strain or a field, and directions in which it slides are pinned. That can leave one cell's modulus a fifth too high. The moduli are Voigt's averages, an upper bound. Neighbours are counted within 0.4 Å of the sum of their covalent radii but not across four-membered rings, and their means are over the atoms other than hydrogen. The mean bond length averages each kind of bond's median, and leaves out bonds to hydrogen. The formation energy is from the elements' crystals and molecules, whose runs had their own cutoff and k-meshes, with no correction. The electrons' responses are plain r²SCAN's. The spectrum is of independent electrons on a finer mesh, with the empty bands raised by HSE06's shift. The index is at 633 nm, from ε∞ in a finite field, with that spectrum's dispersion. A defect's absorption can pull a cell's index below √ε∞.", "check_against_measurements": {"summary": "Against measurements on deposited films, at their measured densities, this method's mean error, and its root-mean-square error in a change, were: Young's modulus 15% high and 31% (9 cases, and 4 with no value); index 31% high and 76% (10 cases, and 7 with no value); dielectric constant κ 4% low and 23% (13 cases, and 1 with no value). Over amorphous materials of all sorts, they were 1% high and 2% for 50 bond lengths, and 1% high and 13% for 53 coordination numbers. The index did no better than predicting no change. No formation energy or thermal conductivity was compared.", "properties": {"Young's modulus": {"bar": "missed, with an error in a change of 31%, against a bar of 22% and 143% for predicting no change", "least_change_taken_as_resolved": "37%"}, "dielectric constant κ": {"bar": "missed, with an error in a change of 23%, against a bar of 15% and 40% for predicting no change", "least_change_taken_as_resolved": "27%"}, "mean bond length": {"bar": "missed, with an error in a change of 2.7% among films, against a bar of 2% and 22% for predicting no change", "least_change_taken_as_resolved": "4%"}, "mean coordination number": {"bar": "missed, with an error in a change of 13% (15% among films), against a bar of 10% and 69% for predicting no change", "least_change_taken_as_resolved": "17%"}}, "failed": {"refractive index": "an error in a change of 76%, against a bar of 3.5% and 18% for predicting no change"}}, "caution": "Some of these results are doubtful; see the notes after them.", "atoms_in_the_cell": {"C": 48, "N": 26, "Si": 29}, "density_g_per_cm3": 2.801, "youngs_modulus_gpa": 235.556, "mean_coordination": 3.398, "mean_bond_length_angstrom": 1.681, "formation_energy_ev_per_atom": -0.059, "pressure_gpa": 3.46, "bulk_modulus_gpa": 181.77, "shear_modulus_gpa": 91.726, "failures": [], "structure_from_the_learned_potential": {"cubic_cell_side_angstrom": 10.133, "positions_angstrom": {"C": [[1.508, 3.398, 2.832], [1.143, 6.126, 0.597], [5.874, 7.827, 3.853], [8.013, 0.48, 0.232], [1.942, 8.259, 2.101], [7.412, 9.697, 9.505], [2.397, 6.24, 5.136], [5.969, 7.793, 9.387], [0.063, 1.826, 0.312], [6.832, 8.545, 10.128], [8.019, 1.273, 6.348], [4.679, 4.549, 4.404], [2.809, 0.53, 3.571], [7.609, 2.388, 8.263], [7.251, 9.97, 8.153], [6.089, 6.72, 4.792], [1.602, 5.351, 6.039], [4.376, 7.843, 5.943], [8.883, 1.659, 10.104], [3.613, 0.527, 6.576], [4.797, 10.087, 1.981], [2.182, 8.281, 3.546], [7.646, 1.103, 7.645], [3.78, 0.839, 2.691], [1.553, 7.096, 4.185], [3.366, 4.049, 4.176], [2.618, 9.368, 4.216], [8.221, 2.709, 9.444], [6.546, 9.097, 7.265], [3.801, 6.613, 5.338], [10.111, 3.796, 7.767], [0.182, 4.982, 0.778], [7.401, 0.696, 1.465], [4.83, 5.874, 4.842], [5.661, 8.16, 5.231], [9.304, 4.798, 7.856], [3.852, 2.31, 2.25], [2.151, 4.838, 4.636], [2.993, 3.22, 3.105], [8.953, 5.338, 0.682], [3.161, 1.545, 7.182], [4.622, 7.613, 7.385], [6.012, 0.763, 1.763], [1.331, 4.787, 3.433], [1.26, 6.143, 3.05], [6.357, 9.303, 5.896], [1.435, 6.838, 1.854], [5.769, 8.068, 7.984]], "N": [[2.108, 8.349, 7.136], [8.282, 0.488, 4.028], [9.069, 6.561, 5.438], [1.063, 3.196, 7.608], [8.766, 6.753, 0.582], [9.972, 7.484, 8.063], [2.507, 5.785, 8.491], [8.791, 3.074, 2.691], [4.312, 5.393, 0.395], [6.36, 3.771, 1.528], [9.93, 9.101, 5.721], [0.69, 1.516, 5.347], [4.663, 2.791, 9.477], [9.338, 8.209, 2.985], [6.034, 2.079, 4.187], [2.603, 0.623, 0.095], [7.285, 4.367, 5.704], [0.222, 0.709, 2.634], [0.199, 9.084, 0.262], [0.622, 0.354, 7.989], [6.961, 8.339, 1.39], [5.439, 3.136, 6.774], [7.879, 5.806, 3.029], [6.61, 4.785, 8.892], [3.305, 7.982, 9.861], [2.272, 3.514, 0.124]], "Si": [[5.884, 3.466, 5.153], [7.939, 4.354, 2.098], [2.654, 5.186, 10.086], [9.913, 7.798, 4.576], [0.503, 8.888, 7.266], [4.686, 7.073, 0.377], [2.467, 4.511, 7.391], [3.038, 7.416, 8.254], [9.994, 6.133, 6.823], [3.372, 2.23, 0.388], [7.666, 5.8, 4.792], [8.15, 7.302, 2.115], [5.441, 8.31, 2.236], [3.145, 9.272, 0.849], [4.144, 2.967, 7.8], [8.683, 1.418, 2.67], [1.317, 1.578, 6.955], [0.924, 0.418, 9.726], [0.278, 9.218, 2.047], [1.294, 1.628, 3.698], [6.882, 3.837, 7.353], [9.343, 0.556, 5.36], [8.25, 4.522, 9.358], [0.821, 3.308, 1.069], [5.69, 2.427, 2.482], [6.906, 0.766, 4.993], [10.109, 7.438, 9.818], [5.53, 4.179, 0.023], [3.102, 9.099, 5.935]]}}, "structure_relaxed_by_dft": {"cubic_cell_side_angstrom": 10.133, "positions_angstrom": {"C": [[1.498, 3.392, 2.857], [1.154, 6.1, 0.593], [6.048, 7.868, 3.821], [7.977, 0.403, 0.248], [1.941, 8.224, 2.074], [7.44, 9.612, 9.52], [2.396, 6.28, 5.111], [5.953, 7.73, 9.33], [10.132, 1.795, 0.269], [6.799, 8.473, 10.093], [8.044, 1.348, 6.396], [4.698, 4.594, 4.377], [2.802, 0.529, 3.56], [7.49, 2.336, 8.353], [7.354, 9.899, 8.152], [6.119, 6.756, 4.827], [1.656, 5.343, 6.023], [4.372, 7.926, 5.848], [8.811, 1.618, 10.115], [3.832, 0.564, 6.498], [4.77, 10.096, 1.968], [2.139, 8.283, 3.526], [7.655, 1.085, 7.684], [3.772, 0.844, 2.685], [1.512, 7.104, 4.18], [3.388, 4.087, 4.127], [2.558, 9.38, 4.186], [8.08, 2.672, 9.541], [6.594, 9.089, 7.272], [3.808, 6.688, 5.253], [0.056, 3.791, 7.752], [0.157, 4.997, 0.799], [7.401, 0.701, 1.502], [4.85, 5.931, 4.823], [5.699, 8.229, 5.189], [9.301, 4.72, 7.877], [3.839, 2.305, 2.248], [2.174, 4.86, 4.608], [2.999, 3.23, 3.094], [8.932, 5.384, 0.725], [3.181, 1.488, 7.173], [4.637, 7.618, 7.289], [6.029, 0.753, 1.829], [1.303, 4.788, 3.439], [1.196, 6.142, 3.05], [6.345, 9.37, 5.898], [1.424, 6.815, 1.841], [5.775, 8.045, 7.926]], "N": [[2.111, 8.356, 7.085], [8.3, 0.605, 4.044], [9.108, 6.531, 5.468], [1.112, 3.167, 7.604], [8.777, 6.806, 0.67], [10.009, 7.428, 8.083], [2.541, 5.767, 8.466], [8.972, 3.113, 2.506], [4.306, 5.39, 0.394], [6.373, 3.766, 1.542], [9.906, 9.086, 5.741], [0.691, 1.488, 5.363], [4.635, 2.796, 9.491], [9.318, 8.237, 3.017], [6.062, 2.144, 4.196], [2.582, 0.614, 0.102], [7.284, 4.389, 5.745], [0.243, 0.7, 2.621], [0.217, 9.069, 0.274], [0.608, 0.319, 7.989], [6.855, 8.263, 1.36], [5.43, 3.164, 6.787], [7.889, 5.778, 3.088], [6.616, 4.785, 8.894], [3.273, 7.976, 9.792], [2.203, 3.496, 0.158]], "Si": [[5.869, 3.514, 5.169], [7.961, 4.374, 2.102], [2.649, 5.146, 10.072], [9.893, 7.807, 4.596], [0.501, 8.858, 7.274], [4.649, 7.083, 0.346], [2.547, 4.505, 7.36], [3.057, 7.409, 8.176], [10.023, 6.077, 6.852], [3.33, 2.227, 0.396], [7.677, 5.807, 4.843], [8.04, 7.348, 2.223], [5.358, 8.278, 2.239], [3.162, 9.247, 0.82], [4.148, 2.895, 7.806], [8.719, 1.446, 2.638], [1.362, 1.522, 6.955], [0.91, 0.398, 9.724], [0.276, 9.205, 2.053], [1.294, 1.615, 3.715], [6.882, 3.824, 7.374], [9.326, 0.551, 5.402], [8.243, 4.5, 9.403], [0.687, 3.288, 1.121], [5.683, 2.439, 2.506], [6.918, 0.857, 5.034], [10.084, 7.439, 9.845], [5.522, 4.178, 0.033], [3.103, 9.182, 5.907]]}}, "notes_on_the_results": {"known_limit": "A later test found that the cells of amorphous C₄₇Si₂₈N₂₅ at 2.801 g/cm³ (a packing of 92) have partly unmixed. On average, C is 66% of the atoms in a cell's richer half and 25% in the other, where a random mix would give about 55% and 39%. The means over the cells may therefore depend on their size, and needn't be a uniform film's. "}, "run_times": ["melt and quenches on learned NEPs in LAMMPS, and an anneal on PET-MAD-S 1.6, 6 runs (96 to 103 atoms): 5,993 to 13,216 s each on 4 vCPUs (AMD EPYC).", "r²SCAN+rVV10 relaxation in VASP, 6 runs (96 to 103 atoms): 404 to 2,010 s each on 16 vCPUs (AMD EPYC).", "r²SCAN response to a field in VASP, 3 runs (96 to 103 atoms): 1,073 to 1,682 s each on 16 vCPUs (AMD EPYC, Intel Xeon).", "r²SCAN+rVV10 force constants in VASP, 3 runs (96 to 103 atoms): 398 to 561 s each on 16 vCPUs (AMD EPYC, Intel Xeon).", "r²SCAN+rVV10 elastic constants in VASP, 6 runs (96 to 103 atoms): 593 to 1,331 s each on 16 vCPUs (AMD EPYC, Intel Xeon).", "HSE06 levels in VASP, 4 runs (96 to 103 atoms): 76 to 131 s each on 16 vCPUs (AMD EPYC).", "r²SCAN optical spectrum in VASP, 4 runs (96 to 103 atoms): 266 to 668 s each on 16 vCPUs (AMD EPYC, Intel Xeon).", "r²SCAN response to a field in VASP, with no result: 65 s on 16 vCPUs (AMD EPYC)."]}